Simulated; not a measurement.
{"formula": "Zr2TiNi4Sb4", "space_group": "I-42m", "property": "elastic stiffness", "method": {"name": "r²SCAN, from the stresses under strains of about 1% with the atoms relaxed, at 0 K", "program": "dft", "known_error": "In our tests of r²SCAN on semiconductors and insulators without moments, the bulk modulus was typically 6% from the measured one (167 crystals), and the shear modulus 4%, mostly too high (57)."}, "notes": ["The constants are the independent ones, in Voigt's notation, with x along a and y in the plane of a and b.", "The first three moduli are a polycrystal's, as Hill's means of Reuss's and Voigt's bounds, and they give the sound speeds and the Debye temperature. The hydrostatic bulk modulus is a single crystal's, in the limit of zero pressure. The minimum conductivity is Cahill's estimate of what vibrations alone would carry in the same solid fully disordered, at high temperature, and isn't the crystal's.", "An elastically stable crystal can still have unstable vibrations.", "The values leave out spin–orbit coupling."], "caution": "The crystal's structure or ground state is in some doubt; see the notes after the results.", "values": {"bulk_modulus_GPa": 119, "shear_modulus_GPa": 68.8, "young_modulus_GPa": 173, "poisson_ratio": 0.26, "elastically_stable": true, "elastic_constants_GPa": {"C11": 219, "C12": 70.1, "C13": 68.5, "C33": 220, "C44": 62.6, "C66": 69.4}, "density_g_per_cm3": 7.36, "hydrostatic_bulk_modulus_GPa": 119, "bulk_modulus_bounds_GPa": [119, 119], "shear_modulus_bounds_GPa": [68.6, 69.0], "universal_anisotropy_index": 0.03, "bulk_over_shear_modulus": 1.73, "young_moduli_along_x_y_z_GPa": [186, 186, 187], "linear_compressibilities_along_x_y_z_per_TPa": [2.79, 2.79, 2.81], "longitudinal_sound_speed_km_per_s": 5.35, "transverse_sound_speed_km_per_s": 3.06, "mean_sound_speed_km_per_s": 3.4, "debye_temperature_K": 375, "minimum_lattice_thermal_conductivity_W_per_m_K": 0.88}, "structure": {"cell": {"a": 6.006, "c": 11.909}, "sites": [["Zr", "4d", 0, 0.5, 0.25], ["Ti", "2a", 0, 0, 0], ["Ni", "8i", 0.234, 0.234, 0.1254], ["Sb", "4c", 0, 0.5, 0], ["Sb", "4e", 0, 0, 0.2633]], "relaxed_in": "r²SCAN", "starting_structure": "a calculated one from the Open Quantum Materials Database"}, "ground_state": {"method": "r²SCAN", "program": "dft", "energy_above_hull_meV_per_atom": 13, "magnetic_order": "none"}, "notes_on_the_results": {"notes": ["The remaining notes are on the crystal's structure and ground state.", "Without spin–orbit coupling, a narrow gap in r²SCAN of a compound of Sb, Te, Hg or Tl can be too wide as well as too narrow."]}, "run_times": {"this_property": ["r²SCAN relaxation in a fixed cell for the elastic constants, 5 runs (11 atoms, 245 k-points): from 13 s (2 steps) to 48 s (4 steps) on 16 vCPUs (AMD EPYC), summing to 3.0 min."]}}